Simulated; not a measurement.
{"formula": "Rb4NaPa3Se8", "space_group": "R-3m", "property": "electric field gradients and quadrupole couplings", "method": {"name": "r²SCAN+rVV10", "program": "dft", "known_error": "In our tests on 74 crystals, none a known magnet or with a U, 83 quadrupole couplings lay typically 10% from the measured ones, but small ones can be far off, and in four salts with nearly degenerate d orbitals Fe's Mössbauer splittings were mostly 1.6 to 3 times too large."}, "notes": ["The gradients are for atoms at rest. Vzz is the tensor's principal value of largest size. A coupling is the size of eQVzz/h, for the isotope's tabulated quadrupole moment Q (Stone, IAEA, INDC(NDS)-0833, 2021). A site's number counts its element's sites in the structure's order.", "Spin–orbit coupling is left out, which can move the gradients at and beside Pa. In our tests it moved some heavy elements' by next to nothing, and Bi's in Bi₂Se₃ by over half.", "The remaining notes are on the crystal's structure and ground state.", "Few compounds of Pa have been made, so a missing competing phase is likelier than usual.", "A partly filled 5f shell has several states in r²SCAN, and a calculation can end in one that is up to 0.1 eV per atom above the lowest, with another gap and another ranking of the magnetic orders.", "r²SCAN puts the filled 5f levels of protactinium too high and the empty ones too low, so the real gap may be much wider than r²SCAN's.", "r²SCAN+rVV10 can choose the wrong magnetic order, or give one to a crystal that really has none."], "caution": "The crystal's structure or ground state is in some doubt; see the notes after the results.", "structure": {"cell": {"a": 8.583, "c": 23.678}, "sites": [["Rb", "3a", 0, 0, 0], ["Rb", "9e", 0.5, 0, 0], ["Na", "3b", 0, 0, 0.5], ["Pa", "9d", 0.5, 0, 0.5], ["Se", "6c", 0, 0, 0.2343], ["Se", "18h", 0.1599, 0.8401, 0.1003]], "relaxed_in": "r²SCAN+rVV10", "starting_structure": "a calculated one from the Alexandria database"}, "values": {"sites": {"Rb1": {"Vzz_1e21_V_per_m2": -5.95, "asymmetry": 0.12, "isotope": "87Rb", "quadrupole_coupling_size_MHz": 19.2, "highest_NQR_line_MHz": 9.63}, "Rb2": {"Vzz_1e21_V_per_m2": -4.73, "asymmetry": 0.26, "isotope": "87Rb", "quadrupole_coupling_size_MHz": 15.3, "highest_NQR_line_MHz": 7.72}, "Na": {"Vzz_1e21_V_per_m2": 0.23, "asymmetry": 0.21, "Vzz_axis": "at 64° to its shortest bond (to Se)", "isotope": "23Na", "quadrupole_coupling_size_MHz": 0.566, "highest_NQR_line_MHz": 0.285}, "Pa": {"Vzz_1e21_V_per_m2": null}, "Se1": {"Vzz_1e21_V_per_m2": -1.31, "asymmetry": 0.7}, "Se2": {"Vzz_1e21_V_per_m2": -3.16, "asymmetry": 0.18}}}, "ground_state": {"method": "r²SCAN+rVV10", "program": "dft", "energy_above_hull_meV_per_atom": 21, "magnetic_order": "antiferromagnetic", "kind_of_order_is_decided_in_this_method": false}, "notes_on_the_results": {"notes": ["In 10²¹ V/m², Vzz comes out as +13.5 (asymmetry 0.70) at Pa. That isn't given as a value, since the f shell may be partly filled, and this calculation can't be relied on for which of its orbitals are filled.", "The gradients are those of the magnetic state, whose order, uneven filling of the orbitals or slight distortion can give a site a gradient or an asymmetry that the structure's symmetry forbids. Where it makes a site's atoms differ, the largest is given. Vzz runs from −4.73 to −4.56 at Rb2, from +11.1 to +13.5 at Pa and from −3.16 to −1.57 at Se2. An NQR line leaves out the hyperfine field of that order, which would split it.", "The remaining notes are on the crystal's structure and ground state.", "The ground state's moments on protactinium are the spins alone, without the orbital moments that spin–orbit coupling brings. The real moments on protactinium, and their order, may be quite different, or they may vanish.", "In its magnetic order, a distortion strains the crystal by up to 0.5% and shifts atoms by up to 0.05 Å, which is averaged out in the structure that is given.", "The ground state's band edges weren't searched for again with spin–orbit coupling, so its gap with that may be too wide."]}, "run_times": {"this_property": ["r²SCAN+rVV10 single point with electric field gradients (32 atoms, 224 k-points, spin-polarised): 60 min on 16 vCPUs (AMD EPYC)."]}}